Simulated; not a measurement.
{"material": "amorphous SiO₂/largely crystalline HfO₂ with an oxide layer of 75% Ta and 25% Ca", "family": "dipole layers between amorphous silica and largely crystalline hafnia", "design": {"dopant": "Ca", "codopant": "Ta", "share": 75}, "added_cations_1e14_per_cm2": {"Ca": 1.81, "Ta": 5.44}, "method": "Learned potentials made this structure. NEP89 quenched the two films, and PET-MAD relaxed them, and then, with every mass set to 25 u, melted the middle of the stack at 5000 K, held it at 3200 K for 4.5 ps, cooled it to 1400 K in 9 ps and then to 100 K, and relaxed it. r²SCAN at 500 eV (PAW, Γ point, dipole correction) then relaxed it for up to 12 steps, towards 0.12 eV/Å. Atoms tagged 0 stayed where the potentials put them, and those tagged 2 moved as one body. The undoped stacks' and crystalline oxides' values were calculated beforehand in the DFT code, with the same PAW files. A threshold shift is the vacuum step of a blank, which is the same stack with a layer of HfO₂, less this stack's.", "check_against_measurements": "This method missed its check: for six elements, differences between mean shifts were 0.32 V off, where 0.25 was allowed and predicting no change gives 0.44. That supports a large change's direction, and not its size. The other quantities are unchecked. No measured shift was compared for Ca.", "limits": "There is no silicon channel, gate metal or fixed charge, and the layer was put at the interface by hand. The potentials have no explicit long-range electrostatics. PET-MAD's energies favour large dipoles more than r²SCAN's do, so it probably exaggerates differences between layers. The slab's free faces can set its gap. The melt's height is fixed by an assumed volume for each oxide, which the added thickness mostly repeats.", "note": "This is one small glass. Its step scatters from glass to glass by 0.6 to 1.2 V, depending on the layer, so only the mean of many is a prediction. A state's shares are as the DFT code divides it among the atoms, and another division would give other shares.", "zero_of_the_shifts": "The blank only adds HfO₂ to HfO₂, which should shift nothing, yet its vacuum step lies 0.26 ± 0.05 V from that of the stack with no layer, for an unknown cause. So the zero of these shifts is unsure by about that much, and those from the blank were mostly more negative than the measured ones.", "threshold_shift_of_all_cells_V": {"mean": -0.268, "standard_error": 0.07, "cells": 128, "mean_from_the_stack_with_no_layer": -0.003}, "r2SCAN": {"vacuum_step_hafnia_less_silica_eV": 0.452, "slab_gap_eV": 3.456, "highest_filled_state_shares": {"O": 0.96, "Si": 0.0, "Hf": 0.04, "Ta": 0.0, "Ca": 0.0}, "lowest_empty_state_shares": {"O": 0.4, "Si": 0.02, "Hf": 0.05, "Ta": 0.49, "Ca": 0.04}, "threshold_shift_V": -1.84, "largest_force_left_eV_per_angstrom": 0.072, "dopants": {"Ca": {"effective_coordination_number": 3.96, "oxygen_bond_angstrom": 2.331, "share_of_its_oxygens_on_Si": 0.75, "share_of_its_oxygens_on_Hf": 0.12}, "Ta": {"effective_coordination_number": 4.66, "oxygen_bond_angstrom": 1.911, "share_of_its_oxygens_on_Si": 0.12, "share_of_its_oxygens_on_Hf": 0.81}}, "Si_O_Si_bridges": 44, "oxygens_on_one_Si": 8, "O_O_bonds": 0}, "structure_from_the_learned_potentials": {"cell_angstrom": [10.5, 10.5, 29.0], "elements": "O O O Si O O Si Si O O O O O O Si O O Si Si O O O Si O O Si Si Si Si O O O Si Si O O O O O O O O O Si O Si O O O O O O Si Si Si O Si O Si O Si O O Si O Si Si O O O O O O O Hf O O O Hf O O O Hf O O O O Hf Hf Hf O Hf Hf Hf O Hf Hf O Hf O Hf Hf O O O Hf Hf O O O O O Hf O O O Hf O O O Hf Hf O Hf O Hf Hf O O O O O O O O O Hf O O O O O O O O Ta O O O O O O Ta O Ta Ta Ca O O O O Ta O Ca O Ta O O O", "tags": "0010101110110011100001100000111101010111100011001100110001111111000011002121222112111212221121211121112122122111121222122221211111122211222212121111111111111111111111111", "positions_angstrom": [[1.993, 1.491, 8.614], [4.124, 2.274, 7.217], [0.398, 0.012, 11.098], [9.264, 4.665, 5.693], [9.02, 8.984, 9.791], [5.684, 2.677, 5.186], [4.772, 10.116, 9.251], [2.902, 5.197, 9.904], [7.964, 0.734, 10.069], [8.797, 4.752, 7.248], [8.366, 10.358, 12.623], [1.381, 5.721, 9.46], [2.145, 7.383, 7.677], [10.11, 0.345, 8.37], [6.728, 5.105, 10.611], [6.998, 3.435, 15.211], [3.395, 3.753, 9.333], [0.971, 0.713, 7.607], [4.201, 2.12, 5.611], [4.209, 0.537, 5.249], [8.827, 8.846, 5.702], [3.803, 2.284, 11.666], [8.683, 10.325, 8.959], [0.707, 1.694, 6.324], [6.186, 9.282, 5.682], [2.077, 8.446, 6.445], [9.853, 7.606, 6.012], [4.667, 9.713, 6.07], [4.79, 1.142, 11.05], [4.81, 6.531, 13.983], [2.11, 4.008, 15.408], [6.78, 4.741, 9.013], [0.854, 7.152, 8.642], [9.104, 3.535, 11.015], [7.365, 2.613, 7.316], [3.987, 6.34, 9.538], [4.688, 10.034, 7.659], [3.789, 10.385, 10.616], [9.918, 8.301, 12.17], [0.819, 8.027, 10.003], [3.932, 7.657, 11.753], [10.065, 7.369, 7.639], [2.804, 2.816, 5.038], [7.881, 3.848, 8.234], [5.414, 1.127, 9.516], [7.704, 0.962, 11.651], [1.689, 9.894, 7.049], [1.978, 3.761, 7.315], [0.098, 3.735, 11.544], [6.251, 6.612, 10.865], [3.549, 8.567, 5.769], [7.71, 10.076, 7.706], [3.596, 7.299, 13.312], [4.278, 3.829, 12.106], [2.926, 2.761, 8.184], [8.186, 3.61, 5.02], [1.425, 3.113, 5.93], [5.357, 8.657, 9.657], [9.405, 9.34, 13.359], [6.103, 0.975, 11.984], [4.862, 7.354, 10.479], [8.236, 4.946, 11.246], [5.669, 4.09, 11.292], [10.329, 9.093, 10.76], [9.304, 6.249, 5.276], [7.235, 2.443, 5.694], [7.643, 9.903, 6.095], [7.726, 0.898, 5.404], [8.884, 3.269, 9.407], [3.071, 4.811, 11.505], [0.268, 4.088, 5.359], [0.856, 7.983, 5.461], [8.249, 4.917, 23.928], [1.028, 6.233, 18.644], [1.705, 3.164, 23.552], [6.36, 2.988, 18.044], [8.247, 1.418, 23.923], [0.233, 10.166, 22.166], [9.62, 8.415, 22.453], [4.862, 8.49, 16.629], [8.704, 0.683, 15.622], [0.231, 3.167, 22.164], [5.086, 1.468, 18.16], [9.498, 0.094, 18.091], [9.361, 5.135, 20.18], [2.956, 10.172, 21.968], [6.958, 8.454, 20.037], [1.706, 10.166, 23.554], [1.706, 6.664, 23.548], [6.956, 6.665, 23.556], [1.464, 9.085, 19.204], [2.754, 3.004, 19.849], [4.372, 8.417, 22.45], [5.432, 8.697, 18.734], [3.0, 8.417, 23.92], [8.273, 10.081, 19.799], [8.912, 6.912, 15.942], [6.427, 0.094, 19.095], [6.952, 3.165, 23.552], [2.172, 6.417, 13.387], [8.136, 6.845, 19.873], [0.086, 10.19, 16.151], [0.557, 1.416, 23.98], [2.117, 9.593, 16.341], [3.0, 4.915, 23.918], [9.619, 1.416, 22.452], [2.87, 10.163, 19.932], [5.808, 8.419, 23.98], [5.482, 3.164, 22.162], [9.261, 1.319, 20.342], [0.963, 3.62, 19.077], [4.07, 4.619, 20.0], [10.417, 1.753, 18.811], [2.958, 6.667, 21.964], [4.18, 1.512, 20.189], [5.484, 6.667, 22.166], [4.367, 1.415, 22.452], [0.559, 4.918, 23.978], [8.755, 6.322, 17.994], [8.207, 10.166, 21.969], [6.955, 10.166, 23.552], [9.618, 4.916, 22.453], [8.25, 8.416, 23.926], [5.706, 4.999, 14.969], [0.559, 8.413, 23.979], [1.714, 7.858, 17.734], [7.692, 2.452, 16.666], [10.188, 6.355, 14.244], [9.396, 8.377, 20.25], [1.585, 1.294, 19.871], [7.5, 8.586, 16.951], [8.206, 6.666, 21.97], [0.234, 6.665, 22.158], [5.807, 4.915, 23.977], [8.504, 8.629, 14.538], [0.946, 1.493, 16.878], [4.371, 4.915, 22.448], [5.806, 1.415, 23.979], [2.953, 3.161, 21.965], [2.998, 1.417, 23.928], [4.738, 4.955, 16.694], [8.204, 3.169, 21.968], [2.327, 6.812, 16.047], [5.486, 10.167, 22.16], [10.426, 8.274, 16.711], [4.665, 5.553, 18.45], [3.648, 7.065, 18.382], [0.136, 10.014, 14.132], [9.28, 3.196, 17.792], [7.297, 6.11, 15.324], [4.052, 1.109, 16.07], [8.376, 2.401, 11.93], [2.452, 2.208, 15.944], [4.265, 8.671, 20.341], [1.319, 5.709, 15.069], [3.949, 9.634, 15.569], [1.333, 1.653, 12.151], [10.394, 5.331, 16.429], [6.213, 6.421, 18.889], [4.529, 3.888, 13.658], [3.375, 2.729, 17.922], [10.185, 4.98, 18.432], [6.477, 0.783, 16.722], [0.254, 6.066, 11.997], [3.997, 10.164, 18.267], [7.239, 9.873, 15.652], [3.321, 8.741, 14.025], [5.698, 9.92, 14.594], [2.058, 1.543, 14.323]]}, "structure_after_r2SCAN": {"cell_angstrom": [10.5, 10.5, 29.0], "elements": "O O O Si O O Si Si O O O O O O Si O O Si Si O O O Si O O Si Si Si Si O O O Si Si O O O O O O O O O Si O Si O O O O O O Si Si Si O Si O Si O Si O O Si O Si Si O O O O O O O Hf O O O Hf O O O Hf O O O O Hf Hf Hf O Hf Hf Hf O Hf Hf O Hf O Hf Hf O O O Hf Hf O O O O O Hf O O O Hf O O O Hf Hf O Hf O Hf Hf O O O O O O O O O Hf O O O O O O O O Ta O O O O O O Ta O Ta Ta Ca O O O O Ta O Ca O Ta O O O", "tags": "0010101110110011100001100000111101010111100011001100110001111111000011002121222112111212221121211121112122122111121222122221211111122211222212121111111111111111111111111", "positions_angstrom": [[1.993, 1.491, 8.614], [4.124, 2.274, 7.217], [0.382, 0.046, 11.047], [9.264, 4.665, 5.693], [8.992, 9.01, 9.794], [5.684, 2.677, 5.186], [4.74, 10.136, 9.253], [2.864, 5.206, 9.904], [7.91, 0.778, 10.017], [8.797, 4.752, 7.248], [8.272, 10.39, 12.534], [1.352, 5.72, 9.429], [2.145, 7.383, 7.677], [10.11, 0.345, 8.37], [6.661, 5.116, 10.596], [6.894, 3.577, 15.166], [3.375, 3.767, 9.327], [0.971, 0.713, 7.607], [4.201, 2.12, 5.611], [4.209, 0.537, 5.249], [8.827, 8.846, 5.702], [3.725, 2.312, 11.661], [8.673, 10.349, 8.958], [0.707, 1.694, 6.324], [6.186, 9.282, 5.682], [2.077, 8.446, 6.445], [9.853, 7.606, 6.012], [4.667, 9.713, 6.07], [4.703, 1.18, 11.032], [4.648, 6.614, 13.953], [1.937, 4.163, 15.356], [6.761, 4.734, 9.0], [0.854, 7.152, 8.642], [9.053, 3.573, 11.018], [7.365, 2.613, 7.316], [3.944, 6.353, 9.531], [4.688, 10.034, 7.659], [3.738, 10.402, 10.593], [9.866, 8.373, 12.167], [0.784, 8.036, 9.995], [3.838, 7.713, 11.72], [10.065, 7.369, 7.639], [2.804, 2.816, 5.038], [7.881, 3.848, 8.234], [5.336, 1.171, 9.495], [7.621, 1.009, 11.596], [1.689, 9.894, 7.049], [1.978, 3.761, 7.315], [0.029, 3.786, 11.572], [6.182, 6.621, 10.867], [3.549, 8.567, 5.769], [7.71, 10.076, 7.706], [3.445, 7.4, 13.283], [4.213, 3.853, 12.106], [2.926, 2.761, 8.184], [8.186, 3.61, 5.02], [1.425, 3.113, 5.93], [5.316, 8.675, 9.66], [9.296, 9.414, 13.333], [6.029, 1.027, 11.941], [4.798, 7.378, 10.484], [8.17, 4.973, 11.234], [5.602, 4.098, 11.27], [10.31, 9.123, 10.754], [9.304, 6.249, 5.276], [7.235, 2.443, 5.694], [7.643, 9.903, 6.095], [7.726, 0.898, 5.404], [8.884, 3.295, 9.407], [3.019, 4.838, 11.499], [0.268, 4.088, 5.359], [0.856, 7.983, 5.461], [8.037, 5.137, 23.874], [0.811, 6.45, 18.656], [1.493, 3.384, 23.498], [6.207, 3.152, 17.963], [8.035, 1.637, 23.87], [0.022, 10.385, 22.113], [9.408, 8.634, 22.399], [4.711, 8.68, 16.575], [8.55, 0.824, 15.532], [0.02, 3.386, 22.111], [4.926, 1.648, 18.102], [9.303, 0.318, 18.017], [9.144, 5.332, 20.14], [2.744, 10.392, 21.915], [6.749, 8.665, 19.994], [1.494, 10.385, 23.5], [1.494, 6.883, 23.494], [6.744, 6.884, 23.502], [1.256, 9.364, 19.086], [2.575, 3.213, 19.808], [4.16, 8.637, 22.396], [5.222, 8.891, 18.704], [2.788, 8.637, 23.866], [8.076, 10.288, 19.755], [8.732, 7.091, 15.93], [6.234, 0.293, 19.047], [6.741, 3.384, 23.499], [2.018, 6.536, 13.346], [7.917, 7.055, 19.836], [-0.067, 10.383, 16.125], [0.345, 1.636, 23.926], [1.96, 9.764, 16.282], [2.788, 5.134, 23.864], [9.408, 1.635, 22.399], [2.676, 10.387, 19.875], [5.597, 8.638, 23.926], [5.27, 3.384, 22.108], [9.068, 1.524, 20.279], [0.787, 3.828, 19.029], [3.877, 4.833, 19.948], [10.244, 1.951, 18.775], [2.746, 6.886, 21.91], [3.991, 1.717, 20.123], [5.272, 6.886, 22.112], [4.155, 1.634, 22.399], [0.347, 5.138, 23.924], [8.548, 6.498, 17.955], [7.996, 10.385, 21.915], [6.743, 10.385, 23.498], [9.406, 5.135, 22.399], [8.038, 8.635, 23.872], [5.578, 5.126, 14.948], [0.347, 8.632, 23.925], [1.517, 8.029, 17.721], [7.555, 2.584, 16.618], [10.023, 6.5, 14.212], [9.185, 8.584, 20.172], [1.399, 1.519, 19.847], [7.352, 8.743, 16.892], [7.994, 6.885, 21.916], [0.022, 6.884, 22.104], [5.596, 5.135, 23.923], [8.352, 8.749, 14.487], [0.797, 1.675, 16.855], [4.159, 5.135, 22.394], [5.594, 1.634, 23.925], [2.741, 3.38, 21.911], [2.787, 1.636, 23.874], [4.575, 5.13, 16.642], [7.992, 3.388, 21.914], [2.142, 6.999, 16.02], [5.274, 10.386, 22.106], [10.249, 8.469, 16.663], [4.471, 5.75, 18.395], [3.462, 7.275, 18.321], [-0.006, 10.157, 14.086], [9.104, 3.385, 17.75], [7.149, 6.259, 15.269], [3.909, 1.28, 16.025], [8.305, 2.435, 11.903], [2.314, 2.383, 15.938], [4.045, 8.879, 20.287], [1.145, 5.87, 15.063], [3.779, 9.799, 15.513], [1.185, 1.679, 12.23], [10.232, 5.526, 16.417], [6.011, 6.619, 18.85], [4.447, 3.927, 13.656], [3.202, 2.93, 17.862], [9.983, 5.17, 18.419], [6.326, 0.929, 16.667], [0.087, 6.132, 12.045], [3.809, 10.362, 18.207], [7.071, 10.027, 15.592], [3.177, 8.856, 13.969], [5.534, 10.08, 14.525], [1.923, 1.652, 14.332]]}, "run_times": ["melt and quench of 2 cells with the learned potential PET-MAD, 64 runs (169 atoms): 2,121 to 4,996 s each on 4 vCPUs (AMD EPYC, Intel Xeon).", "r²SCAN relaxation, 128 runs (169 atoms): 104 to 1,045 s each on 16 vCPUs (AMD EPYC, Intel Xeon).", "HSE06 single point, 4 runs (169 atoms): 406 to 755 s each on 16 vCPUs (AMD EPYC)."]}